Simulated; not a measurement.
{"material": "TiPdGe on O-terminated diamond(111)", "family": "contacts to diamond", "design": {"semiconductor": "diamond", "face": "(111)", "contact": "TiPdGe", "termination": "O"}, "name": "TiPdGe on O-terminated diamond(111)", "semiconductor": "diamond", "semiconductor_face": "(111)", "contact": "TiPdGe", "contact_structure": "relaxed from COD 8102974", "contact_space_group": "P-62m", "spin": "none, so any magnetic order is left out", "terminating_element": "O", "segregated_element": null, "method": "Periodic cells of alternating semiconductor and contact, each with two interfaces and its own orientation of the contact, which takes the strain. The learned potential PET-MAD chose each cell's endings and arrangement. Our DFT code then relaxed all but the semiconductor's middle in r²SCAN (PAW, 480 eV). A barrier joins r²SCAN's Fermi level to the bulk's HSE06 band edges through the electrostatic potential in that middle, with spin–orbit coupling in the valence edge. It and the interface energy are means of the cell's two interfaces. The interface energy is against the bulk semiconductor and the strained contact, whose strain energy is the learned potential's, at the chemical potentials given, which are in the middle of any range that is left free, and against the pure element for any added atoms. That with no reservoir has each cell at the potentials that favour it least, of those that the two crystals allow. A relaxation has settled once its forces are under 0.12 eV/Å and the next step promises under 0.03 eV, or once they are under 0.35 eV/Å and two steps have gained under 0.03 eV.", "check_against_measurements": {"summary": "This method failed its comparison with measurements on such contacts. Against published hole barriers of 38 contacts on bare or terminated diamond, it was 0.62 eV off (root mean square), and 0.31 eV too high on average. The difference between two contacts or terminations was 0.66 eV off, which ties with the 0.67 eV of predicting none. Compounds and interface energies are unchecked. That comparison came before terminated faces were made to keep their order, and a rerun of most of those cases was no better. The calculated gap is 5.30 eV, against a measured 5.47 (as quoted by Baumann and Nemanich, Journal of Applied Physics 83, 2072, 1998). So these values are this method's, and aren't known to be a real contact's.", "properties": {}}, "notes": ["with one cell, the barrier is that of the arrangement found, and another search could give a different one", "the interface energy includes the added atoms' binding, against their own gas or crystal, so it can be negative", "every interface is clean and at 0 K; the search lets the outer 3 to 4 Å of each crystal mix, which for a reactive metal can take up most or all of the contact, as that may be only 11 Å thick", "the search is short and can miss the lowest arrangement, and the barriers have no image lowering or band bending", "the k-mesh is shifted to leave out the zone's centre, so states at a band's very edge aren't sampled; a negative barrier means that the Fermi level lies in the band, and its size is rough", "VASP supplied the band edges' small steps from the k-mesh to the true extrema, and the spin–orbit shift", "each face has one terminating atom for each of its outer atoms, and the search favoured arrangements that keep that layer on it under the contact"], "electron_barrier_eV": 3.09, "hole_barrier_eV": 2.21, "hse06_band_gap_eV": 5.3, "interface_energy_J_per_m2": -5.83, "interface_energy_with_no_reservoir_J_per_m2": -4.93, "values_are": "means over the cells", "cells_without_a_result": 0, "barrier_standard_error_eV": 0.52, "barrier_standard_error_is": "from the 0.52 eV by which such a contact's cells usually scatter", "chemical_potentials_against_the_elements_eV": {"C": 0.0, "Ti": -0.71, "Pd": -0.71, "Ge": -0.71}, "cells": [{"contact_face": "(0001)", "contact_strains_percent": [1.0, 1.0], "area_angstrom2": 38.4, "formula": "C154Ge9O14Pd9Ti12", "electron_barrier_eV": 3.09, "hole_barrier_eV": 2.21, "interface_energy_J_per_m2": -5.83, "rough_electron_barriers_at_the_semiconductors_upper_and_lower_faces_from_the_field_in_its_middle_eV": [3.16, 3.02], "k_mesh": [6, 6, 1], "largest_force_eV_per_angstrom": 0.344, "relaxation_settled": true, "thickest_mixed_layer_angstrom": 0.0, "contact_atoms": 30, "contact_atoms_over_3.6_angstrom_from_the_semiconductors": 23, "structure_from_the_learned_potential": {"lattice_angstrom": [[-1.259, 6.541, 0.0], [-5.035, -4.361, 0.0], [1.71, -0.994, 37.487]], "species": ["Ge", "Ge", "Pd", "Pd", "Pd", "Ti", "Ti", "Ti", "Ge", "O", "O", "O", "O", "O", "O", "O", "C", "C", "C", "C", "C", "C", "C", "C", "C", "C", "C", "C", "C", "C", "C", "C", "C", "C", "C", "C", "C", "C", "C", "C", "C", "C", "C", "C", "C", "C", "C", "C", "C", "C", "C", "C", "C", "C", "C", "C", "C", "C", "C", "C", "C", "C", "C", "C", "C", "C", "C", "C", "C", "C", "C", "C", "C", "C", "C", "C", "C", "C", "C", "C", "C", "C", "C", "C", "C", "C", "C", "C", "C", "C", "C", "C", "C", "C", "C", "C", "C", "C", "C", "C", "C", "C", "C", "C", "C", "C", "C", "C", "C", "C", "C", "C", "C", "C", "C", "C", "C", "C", "C", "C", "C", "C", "C", "C", "C", "C", "C", "C", "C", "C", "C", "C", "C", "C", "C", "C", "C", "C", "C", "C", "C", "C", "C", "C", "C", "C", "C", "C", "C", "C", "C", "C", "C", "C", "C", "C", "C", "C", "C", "C", "C", "C", "C", "C", "C", "C", "C", "C", "C", "C", "O", "O", "O", "O", "O", "O", "O", "Ti", "Ti", "Ti", "Ge", "Ge", "Pd", "Pd", "Pd", "Ti", "Ti", "Ti", "Ge", "Ge", "Ge", "Pd", "Pd", "Pd", "Ti", "Ti", "Ti", "Ge"], "cartesian_positions_angstrom": [[-2.508, 0.003, -15.252], [-1.251, 3.64, -15.047], [-3.744, 4.003, -15.04], [-0.322, 1.299, -15.039], [-4.722, 1.251, -15.038], [-4.127, -0.749, -13.225], [-2.304, 5.523, -13.229], [-2.353, 1.78, -13.226], [-5.026, 2.912, -13.153], [-2.506, 0.004, -12.057], [-3.799, -2.172, -11.925], [-1.237, 6.516, -11.929], [-3.749, 2.218, -11.925], [-5.041, 0.018, -11.894], [-1.236, 2.196, -11.896], [-2.51, 4.342, -11.903], [-2.516, 0.001, -10.576], [-5.036, 0.005, -10.513], [-1.248, 2.186, -10.516], [-2.513, 4.358, -10.523], [-3.778, -2.181, -10.515], [-1.254, 6.542, -10.52], [-3.772, 2.194, -10.514], [-2.514, -1.452, -10.031], [-1.258, 0.728, -10.031], [-3.769, 0.732, -10.029], [-5.037, 2.91, -10.005], [-5.032, -1.453, -9.998], [-2.511, 2.913, -10.004], [-1.257, 5.091, -10.003], [-2.517, -1.443, -8.477], [-1.26, 0.728, -8.478], [-3.77, 0.732, -8.474], [-5.036, -1.45, -8.463], [-5.035, 2.909, -8.468], [-1.258, 5.092, -8.466], [-2.515, 2.914, -8.468], [-1.258, -0.72, -7.962], [-5.034, -2.904, -7.957], [-5.033, 1.457, -7.959], [-3.773, -0.721, -7.963], [-2.514, 1.46, -7.963], [-3.775, 3.64, -7.964], [-1.258, 3.64, -7.956], [-5.034, 1.456, -6.419], [-1.264, -0.725, -6.421], [-3.781, -0.725, -6.422], [-5.041, -2.904, -6.415], [-1.262, 3.641, -6.422], [-3.781, 3.639, -6.422], [-2.518, 1.452, -6.422], [-2.521, 4.362, -5.904], [-2.523, 0.001, -5.9], [-3.779, -2.178, -5.906], [-1.265, 2.189, -5.906], [-5.04, 0.001, -5.906], [-6.297, 2.181, -5.904], [-3.775, 2.183, -5.908], [-2.528, 4.359, -4.364], [-2.525, -0.007, -4.361], [-1.266, 2.18, -4.366], [-3.785, -2.187, -4.37], [-5.044, -0.005, -4.368], [-3.781, 2.178, -4.369], [-6.3, 2.176, -4.365], [-5.039, -1.458, -3.854], [-1.266, 5.084, -3.853], [-3.786, 0.723, -3.854], [-5.04, 2.903, -3.855], [-1.264, 0.724, -3.854], [-2.524, 2.905, -3.852], [-2.531, -1.461, -3.85], [-5.036, -1.454, -2.313], [-1.259, 5.088, -2.313], [-3.777, 0.727, -2.313], [-5.036, 2.907, -2.313], [-1.259, 0.727, -2.313], [-2.518, 2.907, -2.313], [-2.518, -1.454, -2.313], [-3.777, -0.727, -1.799], [-5.036, 1.454, -1.799], [-2.518, 1.454, -1.799], [-3.777, 3.634, -1.799], [-5.036, -2.907, -1.799], [-1.259, 3.634, -1.799], [-1.259, -0.727, -1.799], [-3.777, -0.727, -0.257], [-5.036, 1.454, -0.257], [-2.518, 1.454, -0.257], [-3.777, 3.634, -0.257], [-5.036, -2.907, -0.257], [-1.259, 3.634, -0.257], [-1.259, -0.727, -0.257], [-2.518, 0.0, 0.257], [-3.777, 2.18, 0.257], [-1.259, 2.18, 0.257], [-2.518, 4.361, 0.257], [-3.777, -2.18, 0.257], [-5.036, 0.0, 0.257], [-1.259, 6.541, 0.257], [-2.518, 0.0, 1.799], [-3.777, 2.18, 1.799], [-1.259, 2.18, 1.799], [-2.518, 4.361, 1.799], [-3.777, -2.18, 1.799], [-5.036, 0.0, 1.799], [-1.259, 6.541, 1.799], [-1.259, 0.727, 2.313], [-2.518, 2.907, 2.313], [-5.036, -1.454, 2.313], [-1.259, 5.088, 2.313], [-2.518, -1.454, 2.313], [-3.777, 0.727, 2.313], [-5.036, 2.907, 2.313], [-1.258, 0.723, 3.852], [-2.518, 2.903, 3.856], [-5.036, -1.453, 3.852], [-1.259, 5.084, 3.855], [-2.516, -1.455, 3.849], [-3.777, 0.722, 3.854], [-5.034, 2.91, 3.856], [-2.516, 1.447, 4.367], [-5.035, 1.453, 4.364], [-5.037, -2.906, 4.363], [-3.774, 3.636, 4.37], [-3.775, -0.732, 4.364], [-1.26, -0.73, 4.366], [-1.259, 3.63, 4.371], [-2.523, 1.452, 5.904], [-5.04, 1.454, 5.903], [-5.039, -2.903, 5.9], [-1.263, -0.727, 5.902], [-3.779, 3.637, 5.908], [-3.78, -0.727, 5.902], [-1.264, 3.637, 5.908], [-3.78, -2.179, 6.42], [-0.005, 0.002, 6.413], [-3.78, 2.182, 6.414], [-5.038, 0.0, 6.417], [-2.521, -0.002, 6.417], [-1.263, 2.181, 6.415], [-2.521, 4.364, 6.417], [-3.782, 2.184, 7.953], [-1.264, 2.18, 7.955], [-3.781, -2.172, 7.961], [-0.006, -0.0, 7.953], [-2.52, 0.004, 7.958], [-5.04, 0.001, 7.959], [-2.524, 4.366, 7.959], [-5.041, 2.909, 8.457], [-1.261, 0.727, 8.469], [-2.519, 2.909, 8.464], [-3.782, 0.73, 8.466], [-5.044, -1.45, 8.47], [-2.523, -1.446, 8.478], [-1.266, 5.091, 8.475], [-5.033, 2.908, 9.986], [-2.512, 2.907, 10.002], [-1.258, 0.725, 10.008], [-5.037, -1.448, 10.014], [-3.778, 0.727, 10.011], [-2.521, -1.451, 10.026], [-1.266, 5.092, 10.027], [-5.026, -2.909, 10.496], [-3.772, 3.624, 10.496], [-2.515, 1.456, 10.514], [-5.036, 1.461, 10.512], [-1.262, 3.637, 10.532], [-3.778, -0.727, 10.534], [-1.272, -0.719, 10.549], [-3.759, 3.593, 11.881], [-4.997, -2.921, 11.883], [-2.509, 1.468, 11.911], [-5.016, 1.46, 11.905], [-1.252, 3.633, 11.939], [-3.787, -0.735, 11.964], [-1.306, -0.69, 11.992], [-1.222, 1.055, 13.057], [-5.176, 0.138, 13.07], [-2.562, -1.727, 13.132], [-4.584, -1.765, 14.992], [-2.024, 5.549, 14.996], [-2.005, 3.031, 15.073], [-4.928, 2.467, 15.078], [-3.014, 0.238, 15.137], [-5.392, 0.122, 16.832], [-2.558, -1.93, 16.824], [-0.729, 1.001, 16.835], [-3.316, 1.954, 16.882], [-4.571, -1.722, 18.649], [-2.059, 5.553, 18.699], [-4.975, 2.479, 18.694], [-2.984, 0.196, 18.684], [-1.986, 3.072, 18.703], [-5.34, 0.085, 20.522], [-2.629, -1.954, 20.523], [-0.713, 1.078, 20.527], [-3.312, 1.913, 20.522]]}, "structure_relaxed_in_r2scan": {"lattice_angstrom": [[-1.259, 6.541, 0.0], [-5.035, -4.361, 0.0], [1.739, -1.002, 37.447]], "species": ["Ge", "Ge", "Pd", "Pd", "Pd", "Ti", "Ti", "Ti", "Ge", "O", "O", "O", "O", "O", "O", "O", "C", "C", "C", "C", "C", "C", "C", "C", "C", "C", "C", "C", "C", "C", "C", "C", "C", "C", "C", "C", "C", "C", "C", "C", "C", "C", "C", "C", "C", "C", "C", "C", "C", "C", "C", "C", "C", "C", "C", "C", "C", "C", "C", "C", "C", "C", "C", "C", "C", "C", "C", "C", "C", "C", "C", "C", "C", "C", "C", "C", "C", "C", "C", "C", "C", "C", "C", "C", "C", "C", "C", "C", "C", "C", "C", "C", "C", "C", "C", "C", "C", "C", "C", "C", "C", "C", "C", "C", "C", "C", "C", "C", "C", "C", "C", "C", "C", "C", "C", "C", "C", "C", "C", "C", "C", "C", "C", "C", "C", "C", "C", "C", "C", "C", "C", "C", "C", "C", "C", "C", "C", "C", "C", "C", "C", "C", "C", "C", "C", "C", "C", "C", "C", "C", "C", "C", "C", "C", "C", "C", "C", "C", "C", "C", "C", "C", "C", "C", "C", "C", "C", "C", "C", "C", "O", "O", "O", "O", "O", "O", "O", "Ti", "Ti", "Ti", "Ge", "Ge", "Pd", "Pd", "Pd", "Ti", "Ti", "Ti", "Ge", "Ge", "Ge", "Pd", "Pd", "Pd", "Ti", "Ti", "Ti", "Ge"], "cartesian_positions_angstrom": [[-2.532, 0.012, -15.261], [-1.265, 3.612, -15.067], [-3.726, 4.022, -15.08], [-0.332, 1.282, -15.068], [-4.748, 1.221, -15.09], [-4.167, -0.76, -13.246], [-2.312, 5.509, -13.235], [-2.373, 1.797, -13.257], [-5.028, 2.902, -13.213], [-2.533, -0.009, -12.08], [-3.801, -2.194, -11.942], [-1.253, 6.533, -11.935], [-3.782, 2.194, -11.929], [-5.067, 0.008, -11.896], [-1.252, 2.187, -11.893], [-2.526, 4.338, -11.892], [-2.523, -0.003, -10.602], [-5.04, -0.004, -10.532], [-1.264, 2.18, -10.533], [-2.522, 4.358, -10.53], [-3.784, -2.186, -10.541], [-1.259, 6.54, -10.536], [-3.784, 2.188, -10.534], [-2.525, -1.451, -10.04], [-1.269, 0.719, -10.041], [-3.774, 0.729, -10.044], [-5.041, 2.906, -10.02], [-5.035, -1.46, -10.014], [-2.526, 2.903, -10.011], [-1.259, 5.09, -10.013], [-2.517, -1.439, -8.485], [-1.262, 0.727, -8.487], [-3.764, 0.729, -8.49], [-5.035, -1.452, -8.479], [-5.032, 2.912, -8.476], [-1.254, 5.093, -8.477], [-2.514, 2.911, -8.478], [-1.255, -0.721, -7.969], [-5.036, -2.905, -7.969], [-5.027, 1.455, -7.966], [-3.776, -0.721, -7.968], [-2.513, 1.457, -7.967], [-3.77, 3.643, -7.972], [-1.256, 3.638, -7.963], [-5.026, 1.459, -6.421], [-1.258, -0.724, -6.426], [-3.771, -0.727, -6.424], [-5.033, -2.91, -6.427], [-1.258, 3.636, -6.424], [-3.777, 3.637, -6.43], [-2.509, 1.45, -6.426], [-2.519, 4.363, -5.91], [-2.514, 0.0, -5.903], [-3.774, -2.182, -5.911], [-1.253, 2.18, -5.909], [-5.03, 0.002, -5.91], [-6.292, 2.18, -5.91], [-3.763, 2.183, -5.914], [-2.514, 4.358, -4.367], [-2.515, -0.002, -4.361], [-1.252, 2.184, -4.366], [-3.776, -2.18, -4.37], [-5.038, -0.001, -4.366], [-3.772, 2.179, -4.371], [-6.292, 2.175, -4.367], [-5.029, -1.453, -3.852], [-1.258, 5.086, -3.852], [-3.777, 0.725, -3.856], [-5.032, 2.906, -3.859], [-1.253, 0.727, -3.857], [-2.514, 2.905, -3.854], [-2.516, -1.458, -3.855], [-5.036, -1.454, -2.313], [-1.259, 5.088, -2.313], [-3.777, 0.727, -2.313], [-5.036, 2.907, -2.313], [-1.259, 0.727, -2.313], [-2.518, 2.907, -2.313], [-2.518, -1.454, -2.313], [-3.777, -0.727, -1.799], [-5.036, 1.454, -1.799], [-2.518, 1.454, -1.799], [-3.777, 3.634, -1.799], [-5.036, -2.907, -1.799], [-1.259, 3.634, -1.799], [-1.259, -0.727, -1.799], [-3.777, -0.727, -0.257], [-5.036, 1.454, -0.257], [-2.518, 1.454, -0.257], [-3.777, 3.634, -0.257], [-5.036, -2.907, -0.257], [-1.259, 3.634, -0.257], [-1.259, -0.727, -0.257], [-2.518, 0.0, 0.257], [-3.777, 2.18, 0.257], [-1.259, 2.18, 0.257], [-2.518, 4.361, 0.257], [-3.777, -2.18, 0.257], [-5.036, 0.0, 0.257], [-1.259, 6.541, 0.257], [-2.518, 0.0, 1.799], [-3.777, 2.18, 1.799], [-1.259, 2.18, 1.799], [-2.518, 4.361, 1.799], [-3.777, -2.18, 1.799], [-5.036, 0.0, 1.799], [-1.259, 6.541, 1.799], [-1.259, 0.727, 2.313], [-2.518, 2.907, 2.313], [-5.036, -1.454, 2.313], [-1.259, 5.088, 2.313], [-2.518, -1.454, 2.313], [-3.777, 0.727, 2.313], [-5.036, 2.907, 2.313], [-1.255, 0.723, 3.854], [-2.517, 2.906, 3.854], [-5.032, -1.454, 3.855], [-1.256, 5.085, 3.854], [-2.512, -1.452, 3.854], [-3.775, 0.724, 3.854], [-5.031, 2.91, 3.857], [-2.514, 1.451, 4.361], [-5.032, 1.453, 4.362], [-5.034, -2.908, 4.365], [-3.771, 3.637, 4.37], [-3.772, -0.729, 4.366], [-1.252, -0.73, 4.368], [-1.256, 3.632, 4.368], [-2.518, 1.448, 5.904], [-5.036, 1.455, 5.905], [-5.033, -2.906, 5.906], [-1.257, -0.724, 5.908], [-3.779, 3.637, 5.912], [-3.774, -0.727, 5.907], [-1.256, 3.637, 5.912], [-3.777, -2.179, 6.422], [0.001, 0.002, 6.418], [-3.774, 2.18, 6.416], [-5.03, 0.002, 6.424], [-2.516, -0.003, 6.423], [-1.258, 2.178, 6.416], [-2.518, 4.365, 6.42], [-3.778, 2.182, 7.957], [-1.262, 2.18, 7.96], [-3.777, -2.173, 7.961], [-0.005, 0.001, 7.958], [-2.518, 0.004, 7.962], [-5.036, 0.001, 7.968], [-2.52, 4.368, 7.966], [-5.038, 2.909, 8.465], [-1.26, 0.725, 8.479], [-2.518, 2.91, 8.475], [-3.775, 0.728, 8.474], [-5.037, -1.451, 8.479], [-2.52, -1.445, 8.484], [-1.261, 5.092, 8.483], [-5.028, 2.902, 9.999], [-2.517, 2.905, 10.016], [-1.26, 0.724, 10.02], [-5.035, -1.452, 10.023], [-3.774, 0.727, 10.019], [-2.519, -1.454, 10.034], [-1.261, 5.091, 10.035], [-5.026, -2.915, 10.523], [-3.773, 3.622, 10.529], [-2.514, 1.456, 10.541], [-5.032, 1.457, 10.535], [-1.26, 3.637, 10.549], [-3.776, -0.727, 10.548], [-1.27, -0.722, 10.57], [-3.764, 3.578, 11.892], [-4.989, -2.93, 11.893], [-2.51, 1.464, 11.92], [-5.022, 1.468, 11.909], [-1.26, 3.641, 11.936], [-3.781, -0.727, 11.967], [-1.296, -0.696, 11.993], [-1.226, 1.039, 13.086], [-5.158, 0.126, 13.078], [-2.582, -1.744, 13.161], [-4.566, -1.757, 14.986], [-2.037, 5.531, 14.997], [-1.978, 3.021, 15.019], [-4.952, 2.462, 15.002], [-3.002, 0.235, 15.114], [-5.37, 0.136, 16.808], [-2.574, -1.958, 16.811], [-0.743, 1.0, 16.81], [-3.342, 1.976, 16.792], [-4.56, -1.718, 18.608], [-2.064, 5.527, 18.624], [-4.972, 2.463, 18.641], [-2.968, 0.224, 18.561], [-1.984, 3.036, 18.612], [-5.348, 0.098, 20.441], [-2.608, -1.953, 20.44], [-0.727, 1.048, 20.417], [-3.293, 1.901, 20.46]]}}], "notes_on_the_results": {"notes": ["the search could add or remove atoms at the chemical potentials given, as if from a reservoir, and the interface energy includes what that gained; had the two crystals been their only source, with pure elements left over, the same cells would give −4.93 J/m², or less if those elements reacted in turn"]}, "run_times": ["structure search with the learned potential PET-MAD, 2 runs (198 to 256 atoms): 920 to 1,828 s each on 16 vCPUs (AMD EPYC, Intel Xeon).", "r²SCAN relaxation in our DFT code (198 atoms): 161 s on 16 vCPUs (Intel Xeon).", "r²SCAN single point in our DFT code (198 atoms): 2,347 s on 16 vCPUs (AMD EPYC)."]}